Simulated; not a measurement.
{"formula": "Cs2HgB9Se9", "space_group": "P-1", "property": "effective masses", "method": {"name": "r²SCAN without spin–orbit coupling or phonons, as the bare bands' conductivity masses, averaged over each edge's carriers at 300 K", "program": "The DFT code and BoltzTraP2 26.3.1", "known_error": "We have no test on bands as narrow as its holes', whose masses depend strongly on the functional, and whose real carriers often hop as small polarons, while in our tests the electrons' masses of 12 semiconductors were 8% off HSE06's."}, "notes": ["A carrier's mass is the harmonic mean over directions.", "The distance to the next band is the least at one k-point, among the states within 0.1 eV of the edge.", "Coordinates of k are in the reciprocal axes of the conventional cell.", "The remaining notes are on the crystal's structure and ground state.", "The gap in r²SCAN is typically 20 to 30% too narrow, by our tests."], "caution": "The crystal's structure or ground state is in some doubt; see the notes after the results.", "values": {"electron_mass_mₑ": 0.78, "electron_masses_by_direction_mₑ": {"at 10° from [1−11]": 0.64, "at 18° from [10−1]": 0.76, "at 12° from [110]": 1.0}, "electron_density_of_states_mass_mₑ": 0.74, "effective_density_of_conduction_states_at_300_K_per_cm3": 1.6e+19, "conduction_bottom_at": "Γ", "distance_to_the_next_conduction_band_eV": 0.21, "hole_mass_mₑ": 3.1, "hole_masses_by_direction_mₑ": {"at 3° from [011]": 1.2, "at 16° from [01−1]": 7.7, "at 15° from the normal to the bc plane": 29}, "hole_density_of_states_mass_mₑ": 5.0, "effective_density_of_valence_states_at_300_K_per_cm3": 2.8e+20, "valence_top_at": "zone-boundary point k = (0.5, 0, 0)", "distance_to_the_next_valence_band_eV": 0.11}, "structure": {"cell": {"a": 10.106, "b": 10.971, "c": 11.26, "alpha": 101.94, "beta": 90.06, "gamma": 116.28}, "sites": [["Cs", "2i", 0.1824, 0.3475, 0.0186], ["Cs", "2i", 0.2074, 0.8319, 0.496], ["Hg", "2i", 0.3251, 0.3132, 0.5841], ["B", "2i", 0.255, 0.0906, 0.2813], ["B", "2i", 0.2561, 0.5838, 0.7906], ["B", "2i", 0.3406, 0.8773, 0.9134], ["B", "2i", 0.3405, 0.0069, 0.0387], ["B", "2i", 0.3835, 0.8738, 0.0655], ["B", "2i", 0.4214, 0.0562, 0.9046], ["B", "2i", 0.4378, 0.7285, 0.2372], ["B", "2i", 0.4874, 0.0475, 0.1494], ["B", "2i", 0.4875, 0.8397, 0.9491], ["Se", "2i", 0.1357, 0.128, 0.4032], ["Se", "2i", 0.1383, 0.3959, 0.6962], ["Se", "2i", 0.1666, 0.0247, 0.1104], ["Se", "2i", 0.1682, 0.7143, 0.8069], ["Se", "2i", 0.2656, 0.7257, 0.1543], ["Se", "2i", 0.3598, 0.1431, 0.7889], ["Se", "2i", 0.4011, 0.6034, 0.345], ["Se", "2i", 0.4506, 0.1064, 0.3216], ["Se", "2i", 0.4502, 0.6434, 0.8763]], "relaxed_in": "r²SCAN", "starting_structure": "a measured one from the Crystallography Open Database"}, "ground_state": {"method": "r²SCAN", "program": "dft", "energy_above_hull_meV_per_atom": 0, "magnetic_order": "none"}, "notes_on_the_results": {"notes": ["The remaining notes are on the crystal's structure and ground state.", "Its volume ends 5% larger than in the measured structure from which it began, which is beyond the usual error."]}, "run_times": {"this_property": ["r²SCAN single point with band energies, 6 runs (42 atoms, 8 k-points): from 11 s (bands at 1 k-point) to 3.8 min (bands at 320 k-points) on 16 vCPUs (AMD EPYC), summing to 10 min.", "BoltzTraP2, band interpolation and Boltzmann transport (42 atoms, 8 bands, 516 irreducible k-points): 4 s on 4 vCPUs (AMD EPYC).", "Together these used 2.8 vCPU-hours."]}}